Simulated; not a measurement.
{"formula": "Cr2O5", "space_group": "Pmmn", "property": "electric field gradients and quadrupole couplings", "method": {"name": "r²SCAN+U+rVV10 (U = 1 eV on Cr)", "program": "dft", "known_error": "In our tests on 74 crystals, none a known magnet or with a U, 83 quadrupole couplings lay typically 10% from the measured ones, but small ones can be far off, and in four salts with nearly degenerate d orbitals Fe's Mössbauer splittings were mostly 1.6 to 3 times too large."}, "notes": ["The gradients are for atoms at rest. Vzz is the tensor's principal value of largest size. A coupling is the size of eQVzz/h, for the isotope's tabulated quadrupole moment Q (Stone, IAEA, INDC(NDS)-0833, 2021). A site's number counts its element's sites in the structure's order.", "The gradients are those of the magnetic state, whose order, uneven filling of the orbitals or slight distortion can give a site a gradient or an asymmetry that the structure's symmetry forbids. Where it makes a site's atoms differ, the largest is given. An NQR line leaves out the hyperfine field of that order, which would split it.", "The remaining notes are on the crystal's structure and ground state.", "In our tests on oxides, the gap in r²SCAN with a U missed measured ones by 0.5 eV on average, and was about as often too wide as too narrow.", "r²SCAN+U+rVV10 can choose the wrong magnetic order, or give one to a crystal that really has none."], "caution": "Some of these results are doubtful; see the notes after them.", "structure": {"origin_choice": 2, "cell": {"a": 3.588, "b": 10.803, "c": 4.56}, "sites": [["Cr", "4e", 0.25, 0.0971, 0.1209], ["O", "2a", 0.25, 0.25, 0.9892], ["O", "4e", 0.25, 0.1013, 0.4597], ["O", "4e", 0.25, 0.5693, 0.9887]], "relaxed_in": "r²SCAN+U+rVV10 (U = 1 eV on Cr)", "starting_structure": "a calculated one from the Alexandria database"}, "values": {"sites": {"Cr": {"Vzz_1e21_V_per_m2": 10.7, "asymmetry": 0.5, "isotope": "53Cr", "quadrupole_coupling_size_MHz": 38.8, "highest_NQR_line_MHz": 20.2}, "O1": {"Vzz_1e21_V_per_m2": 6.54, "asymmetry": 0.25, "Vzz_axis": "along b", "isotope": "17O", "quadrupole_coupling_size_MHz": 4.05, "highest_NQR_line_MHz": 1.2}, "O2": {"Vzz_1e21_V_per_m2": 1.68, "asymmetry": 0.99, "isotope": "17O", "quadrupole_coupling_size_MHz": 1.04, "highest_NQR_line_MHz": 0.276}, "O3": {"Vzz_1e21_V_per_m2": -6.12, "asymmetry": 0.59, "Vzz_axis": "at 80° to its shortest bond (to Cr)", "isotope": "17O", "quadrupole_coupling_size_MHz": 3.79, "highest_NQR_line_MHz": 1.07}}}, "ground_state": {"method": "r²SCAN+U+rVV10", "program": "dft", "energy_above_hull_meV_per_atom": 111, "magnetic_order": "antiferromagnetic"}, "notes_on_the_results": {"notes": ["By Löwdin's projections, O1's p orbital along the axis of Vzz holds 1.49 electrons, and the two across it 1.65 each on average; O2's p orbital along the axis of Vzz holds 1.46 electrons, and the two across it 1.49 each on average; O3's p orbital along the axis of Vzz holds 1.73 electrons, and the two across it 1.58 each on average. These counts move charge from anions to cations, so they compare only between sites with like neighbours, and to about 0.03 electron. In our tests an imbalance of under 0.2 electron followed the gradient poorly.", "Where the asymmetry is near 1, Vzz's sign and axis say little.", "The remaining notes are on the crystal's structure and ground state.", "Only estimates put some other structures of this formula higher, so one may still be lower. They rest on stored DFT results in the DFT code's r²SCAN+U, shifted by a fit to the scale of the DFT code's r²SCAN+U+rVV10. Only the shift depends on structures that a learned potential relaxed.", "The electrons with a U may settle in several states, and this is the lowest that a search found in this cell."]}, "run_times": {"this_property": ["r²SCAN+U+rVV10 single point with electric field gradients (14 atoms, 216 k-points, spin-polarised): 22 s on 16 vCPUs (AMD EPYC).", "r²SCAN+U+rVV10 single point (14 atoms, 216 k-points, spin-polarised): 30 s on 16 vCPUs (AMD EPYC).", "Together these used 14 vCPU-minutes."]}}